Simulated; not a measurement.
{"formula": "HfNb2Sb", "space_group": "Cmcm", "property": "relaxed structure and formation energy", "method": {"name": "r²SCAN", "program": "dft", "known_error": "On compounds other than oxides and halides in our tests, it missed measured formation enthalpies by 0.06 eV per atom and volumes by 1.6% on average. Its competing phases and elements may have used any of our builds. Put on one zero, their energies agreed within 0.13 meV per atom in nine of ten, but about one magnetic run in fifty ended in another state."}, "notes": ["A learned potential took the relaxation's first steps, and DFT finished it. No distortion of lower symmetry was looked for, except any that an order of spins or orbitals brings, so the crystal may be unstable against one.", "The values with spin–orbit coupling rest on a further run, with no atom moved. All the others leave it out.", "The hull is built from a list of measured and predicted phases of these elements, in the same method. Most of those were relaxed by a learned potential and then loosely by DFT, which in a few left the potential's cell as it was.", "In our tests the cohesive energies of 22 transition metals missed by 0.4 eV per atom on average, and a compound carries its elements' errors in proportion.", "The states at the Fermi level are averaged over about 0.1 eV.", "A label such as Nb1 counts that element's sites, in the structure's order.", "The formation energy is relative to hcp Hf, bcc Nb and rhombohedral Sb.", "Our list of phases has no other structure of this formula, so none was compared."], "values": {"formation_energy_eV_per_atom": -0.34, "energy_above_hull_meV_per_atom": 49, "cohesive_energy_eV_per_atom": 5.78, "band_gap_eV": 0.0, "states_at_fermi_level_per_eV_per_atom": 0.53, "unenhanced_sommerfeld_coefficient_mJ_per_K2_per_mol_of_atoms": 1.25, "density_g_per_cm3": 10.06, "volume_Å3_per_atom": 20.05, "magnetic_order": "none", "formation_energy_with_spin_orbit_eV_per_atom": -0.341, "band_gap_with_spin_orbit_eV": 0.0, "states_at_fermi_level_with_spin_orbit_per_eV_per_atom": 0.53, "dimensions_of_bonding": 3, "is_polar": false, "nearest_neighbours_Å": {"Nb–Sb": 2.82, "Nb–Nb": 2.84, "Hf–Sb": 2.9}, "neighbours": {"Hf": "5 Sb (1 at 2.90 and 4 at 2.91 Å), 4 Nb (2 at 3.25 and 2 at 3.54 Å) and 6 Hf (2 at 3.62 and 4 at 3.64 Å)", "Nb1": "2 Sb at 2.82 Å, 8 Nb (4 at 2.84, 2 at 2.90 and 2 at 3.22 Å) and 2 Hf at 3.54 Å", "Nb2": "8 Nb (4 at 2.84, 2 at 3.04 and 2 at 3.22 Å), 2 Sb at 3.02 Å and 2 Hf at 3.25 Å", "Sb": "4 Nb (2 at 2.82 and 2 at 3.02 Å) and 5 Hf (1 at 2.90 and 4 at 2.91 Å)"}, "shortest_distances_of_other_pairs_Å": {"Sb–Sb": 3.62}, "lowest_mixture_of_other_formulas": [{"formula": "Nb3Sb", "space_group": "Pm-3n", "share_of_atoms": 0.667, "formation_energy_eV_per_atom": -0.364, "structure_is_from": "the Materials Project"}, {"formula": "Hf3Sb", "space_group": "I-4", "share_of_atoms": 0.333, "formation_energy_eV_per_atom": -0.439, "structure_is_from": "the Materials Project"}], "energy_above_that_mixture_meV_per_atom": 49}, "structure": {"cell": {"a": 4.387, "b": 20.223, "c": 3.616}, "sites": [["Hf", "4c", 0, 0.1937, 0.25], ["Nb", "4c", 0, 0.556, 0.25], ["Nb", "4c", 0, 0.9396, 0.25], ["Sb", "4c", 0, 0.3372, 0.25]], "relaxed_in": "r²SCAN", "before_relaxation": {"source": "a calculated one from the Alexandria database", "space_group": "Cmcm", "cell": {"a": 4.49, "b": 20.135, "c": 3.583}, "sites": [["Hf", "4c", 0, 0.192, 0.25], ["Nb", "4c", 0, 0.5553, 0.25], ["Nb", "4c", 0, 0.9398, 0.25], ["Sb", "4c", 0, 0.3365, 0.25]]}}, "notes_on_the_results": {"notes": ["No lower state came from starting with parallel or opposed spins."]}, "run_times": {"relaxation_and_ground_state": ["The learned potential PET-MAD, first guess at the structure, which DFT may not use (8 atoms): 12 s on 4 vCPUs (AMD EPYC).", "r²SCAN single point, 10 runs (8 atoms): from 9 s (270 k-points, light settings) to 28 s (192 k-points, spin-polarised, light settings) on 4 vCPUs (AMD EPYC), summing to 3.1 min.", "r²SCAN single point, 2 runs (16 atoms, spin-polarised, light settings): 10 s (96 k-points) and 20 s (135 k-points) on 16 vCPUs (AMD EPYC).", "r²SCAN relaxation (8 atoms, 270 k-points, 7 steps): 14 s on 16 vCPUs (AMD EPYC).", "r²SCAN single point with band energies (8 atoms, 288 k-points, bands at 262 k-points): 13 s on 16 vCPUs (AMD EPYC).", "r²SCAN single point with density of states (8 atoms, 140 k-points, 1,120-point k-mesh for the density of states): 11 s on 16 vCPUs (AMD EPYC).", "r²SCAN+SOC single point with density of states (8 atoms, 140 k-points, 1,120-point k-mesh for the density of states): 28 s on 16 vCPUs (AMD EPYC).", "Together these used 39 vCPU-minutes."]}}